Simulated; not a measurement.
{"formula": "K2TiI4Cl2", "space_group": "C2/m", "property": "spin–orbit splittings at the band edges", "method": {"name": "r²SCAN with spin–orbit coupling", "program": "dft", "known_error": "In our tests on 11 semiconductors with no atom heavier than tellurium, r²SCAN's split-off energies were typically 5% under the measured ones (in Carrier and Wei, arXiv:cond-mat/0403409), while its gaps are usually too narrow, and its spin splittings have had only one test against measurement (Sakano et al., arXiv:1205.3005)."}, "notes": ["The bands, and so the gap, were made self-consistent with spin–orbit coupling, with no atom moved.", "The crystal has an inversion, which with time reversal keeps every level twofold, so no band's spins are split.", "Coordinates of k are in the reciprocal axes of the conventional cell."], "caution": "The crystal's structure or ground state is in some doubt; see the notes after the results.", "structure": {"cell": {"a": 12.546, "b": 7.947, "c": 7.939, "beta": 129.29}, "sites": [["K", "4i", 0.2496, 0, 0.7935], ["Ti", "2a", 0, 0, 0], ["I", "8j", 0.031, 0.2466, 0.276], ["Cl", "4i", 0.2345, 0, 0.1891]], "relaxed_in": "r²SCAN+rVV10", "starting_structure": "a calculated one from the Alexandria database"}, "values": {"r²SCAN_gap_without_the_coupling_eV": 0.96, "r²SCAN_gap_with_the_coupling_eV": 0.92, "valence_top_at": "near k = (0.17, 0, 0)", "conduction_bottom_at": "zone-boundary point k = (1, 0, 0)", "valence_spin_splitting_meV": 0, "valence_spin_splitting_coefficient_α_eV_Å": 0, "conduction_spin_splitting_meV": 0, "conduction_spin_splitting_coefficient_α_eV_Å": 0}, "ground_state": {"method": "r²SCAN+rVV10", "program": "dft", "energy_above_hull_meV_per_atom": 4, "magnetic_order": "none"}, "notes_on_the_results": {"notes": ["Without the coupling, neither edge is a threefold level that lies clear of the other bands, so no split-off energy is given.", "The remaining notes are on the crystal's structure and ground state.", "At its size, the gap in r²SCAN+rVV10 is typically 20 to 40% too narrow, by our tests, and can be under half the real one."]}, "run_times": {"this_property": ["r²SCAN single point, 2 runs (9 atoms): 10 s (3×3×3 k-mesh) and 25 s (5×5×5 k-mesh) on 4 vCPUs (Intel Xeon).", "r²SCAN single point with band energies (9 atoms, 72 k-points, bands at 134 k-points): 14 s on 16 vCPUs (Intel Xeon).", "r²SCAN single point with band energies (9 atoms, 72 k-points, bands at 35 k-points): 28 s on 4 vCPUs (Intel Xeon).", "r²SCAN+SOC single point with band energies (9 atoms, 60 k-points, with a search for the band edges over many further k-points): 30 s on 16 vCPUs (Intel Xeon).", "Together these used 16 vCPU-minutes."]}}